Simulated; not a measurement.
{"formula": "C10H9AgF3N3O3S", "space_group": "P-1", "property": "surface energy and band edges", "of": {"face": "(1 -1 2)", "termination": "2 F, with H (out of 4 H) at 0.24 Å, H at 0.54 Å, C (out of CONH) at 0.76 Å, C (out of C4ON) at 1.00 Å, CF at 1.18 Å, ON (out of CONS) at 1.56 Å, half a plane of C4H6 at 1.81 Å, CS (out of CONS) at 2.17 Å, C at 2.38 Å, C3ON (out of C4ON) at 2.75 Å, ONH (out of CONH) at 2.95 Å, Ag at 3.07 Å, 3 H (out of 4 H) at 3.45 Å and 2 F at 4.08 Å beneath it as cut"}, "method": {"name": "r²SCAN+rVV10 on a slab, with HSE06 for the band edges that are marked so", "program": "dft", "known_error": "In our tests on ten faces, ionisation energies were on average 0.4 eV off in HSE06 and 0.8 in r²SCAN, and up to 1.1 and 1.7 too low (MgO), and seven faces' affinities 0.3 and 0.4 eV off on average, and up to 0.9 and 1.2; the surface energy is untested."}, "notes": ["The band edges are the crystal's own, and leave out the face's states in the gap.", "Layers, chains or molecules can stay where the learned potential left them, with forces under the limit, so the outer atoms' moves are unsure.", "The cut isn't flat, but goes round some atoms.", "The cut breaks 1.3 Ag–N (2.25 Å) bonds per nm², for the two new faces together.", "The slab is bare and stoichiometric. A learned potential (PET-OMat) chose its cut and starting positions, from which r²SCAN+rVV10 relaxed it, with its middle held. A reconstruction may have been missed.", "The remaining notes are on the crystal's structure and ground state.", "r²SCAN+rVV10 puts Cu's and Ag's filled d levels too high, so such a compound's gap is typically 0.6 to 1.1 eV too narrow, and can close."], "caution": "Some of these results are doubtful; see the notes after them.", "values": {"surface_energy_J_per_m2": null, "ionisation_energy_eV": 6.4, "electron_affinity_eV": 2.87, "ionisation_energy_hse06_eV": 7.24, "electron_affinity_hse06_eV": 2.46, "gap_at_face_eV": 3.43, "filled_surface_states_above_valence_top_eV": 0.1, "tensile_surface_stress_averaged_over_directions_N_per_m": 0.1, "outer_atoms_move_out_from_slab_middle_A": {"F": 0.09}}, "structure": {"cell": {"a": 7.599, "b": 7.922, "c": 11.637, "alpha": 89.06, "beta": 97.56, "gamma": 110.47}, "sites": [["Ag", "2i", 0.1601, 0.413, 0.2271], ["C", "2i", 0.1067, 0.8019, 0.163], ["C", "2i", 0.154, -0.0064, 0.1806], ["C", "2i", 0.1576, 0.642, 0.5998], ["C", "2i", 0.1948, 0.7529, 0.0655], ["C", "2i", 0.2033, 0.1643, 0.5975], ["C", "2i", 0.249, 0.8655, 0.974], ["C", "2i", 0.2887, 0.5378, 0.9875], ["C", "2i", 0.3262, 0.706, 0.5446], ["C", "2i", 0.3265, 0.8095, 0.8868], ["C", "2i", 0.3463, 0.6418, 0.8933], ["O", "2i", 0.3202, 0.2219, 0.8189], ["O", "2i", 0.4844, 0.8651, 0.3036], ["O", "2i", 0.505, 0.563, 0.3162], ["N", "2i", 0.0227, 0.5935, 0.6444], ["N", "2i", 0.1903, 0.1464, 0.1941], ["N", "2i", 0.2148, 0.5912, 0.0724], ["H", "2i", 0.0484, 0.2593, 0.8517], ["H", "2i", 0.1546, 0.749, 0.2438], ["H", "2i", 0.234, 0.9965, 0.9706], ["H", "2i", 0.313, 0.8009, 0.478], ["H", "2i", 0.3037, 0.4068, 0.9967], ["H", "2i", 0.3721, 0.8977, 0.8159], ["H", "2i", 0.4056, 0.5913, 0.8276], ["H", "2i", 0.4477, 0.7738, 0.6094], ["H", "2i", 0.35, 0.5935, 0.5046], ["S", "2i", 0.4065, 0.2488, 0.7128], ["F", "2i", 0.0745, 0.2419, 0.6068], ["F", "2i", 0.1185, 0.9862, 0.6052], ["F", "2i", 0.2595, 0.1977, 0.4927]], "relaxed_in": "r²SCAN+rVV10", "starting_structure": "a measured one from the Crystallography Open Database", "slab": {"atoms": 300, "thickness_A": 20.4, "surface_cell": {"a": 8.85, "b": 18.01, "gamma": 91.8}}}, "ground_state": {"method": "r²SCAN+rVV10", "program": "dft", "energy_above_hull_meV_per_atom": 324, "magnetic_order": "none"}, "notes_on_the_results": {"notes": ["Relaxed in a learned potential, the crystal would itself distort in this face's cell. That may have lowered the surface energy by up to 0.05 J/m², so it isn't given as a value. The slab's free planes may have distorted too, so its other values are less sure.", "Relaxing moves H atoms by up to 1.5 Å, so the values are of a face that has rearranged, and may no longer end as it was cut.", "Another cut of this face, which the learned potential puts about as low or lower, wasn't calculated to the end or failed a check.", "The remaining notes are on the crystal's structure and ground state.", "Its volume ends 7% smaller than in the measured structure from which it began. The calculation leaves out thermal and zero-point expansion."]}, "run_times": {"this_property": ["The learned potential PET-OMat, first guess at the structure, which DFT may not use (60 atoms): 56 s on 4 vCPUs (AMD EPYC).", "The learned potential PET-OMat, screening and relaxations of candidate slabs, 2 runs: 11 min (at most 200 atoms, 3 faces) and 22 min (at most 128 atoms, 10 faces) on 16 vCPUs (AMD EPYC).", "r²SCAN+rVV10 relaxation in a fixed cell, 4 runs (2 k-points, cell with vacuum): from 3.1 min (180 atoms, 17 steps) to 5.3 min (300 atoms, 15 steps) on 16 vCPUs (AMD EPYC), summing to 18 min.", "r²SCAN+rVV10 single point, 6 runs: from 18 s (60 atoms, 36 k-points) to 2.2 min (300 atoms, 6 k-points, cell with vacuum) on 16 vCPUs (AMD EPYC), summing to 7.7 min.", "r²SCAN+rVV10 single point with band energies, 4 runs: from 8 s (60 atoms, 12 k-points, bands at 1 k-point) to 4.7 min (300 atoms, 6 k-points, bands at 11 k-points, cell with vacuum) on 16 vCPUs (AMD EPYC), summing to 9.3 min.", "HSE06 single point with band energies (60 atoms, 12 k-points, bands at 2 k-points): 19 s on 32 vCPUs (AMD EPYC).", "HSE06 single point (180 atoms, 2 k-points, cell with vacuum): 3.5 min on 16 vCPUs (AMD EPYC).", "Together these used 19 vCPU-hours.", "These runs were for 2 cuts of its faces together."]}}